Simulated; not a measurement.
{"formula": "ScZrCo4", "space_group": "F-43m", "property": "relaxed structure and formation energy", "method": {"name": "r²SCAN", "program": "dft", "known_error": "On magnetic metals in our tests, it missed measured formation enthalpies by 0.08 eV per atom and volumes by 2% on average. Its competing phases and elements may have used any of our builds. Put on one zero, their energies agreed within 0.13 meV per atom in nine of ten, but about one magnetic run in fifty ended in another state."}, "notes": ["A learned potential took the relaxation's first steps, and DFT finished it. No distortion of lower symmetry was looked for, except any that an order of spins or orbitals brings, so the crystal may be unstable against one.", "The hull is built from a list of measured and predicted phases of these elements, in the same method. Most of those were relaxed by a learned potential and then loosely by DFT, which in a few left the potential's cell as it was.", "In our tests the cohesive energies of 22 transition metals missed by 0.4 eV per atom on average, and a compound carries its elements' errors in proportion.", "The states at the Fermi level are averaged over about 0.1 eV.", "The formation energy is relative to hcp Sc (ferromagnetic in r²SCAN, unlike the real metal; the moments lower that metal by about 40 meV per Sc atom), ω-Zr (lower in r²SCAN than its usual form) and ferromagnetic fcc Co (lower in r²SCAN than its usual form).", "Our list of phases has no other structure of this formula, so none was compared.", "r²SCAN puts the magnetic metals Cr, Fe and Co too low in energy beside many of their compounds, so one that has been made can seem unstable, most of all where that element is among its competing phases. In our tests, the formation energies of CoSb, Co₂P, Zr₂Co, HfCo₂, FeGe, FeSi and Cr₃Si lay about 0.1 to 0.2 eV per atom above measured ones, but those of Pt's alloys with Cr or Fe (CrPt₃, FePt, FePt₃ and Fe₃Pt) lay about as far below.", "r²SCAN can give a metal moments that are too large, or that the real one lacks, and can choose the wrong order."], "values": {"formation_energy_eV_per_atom": -0.25, "energy_above_hull_meV_per_atom": 14, "cohesive_energy_eV_per_atom": 5.02, "band_gap_eV": 0.0, "states_at_fermi_level_per_eV_per_atom": 0.82, "unenhanced_sommerfeld_coefficient_mJ_per_K2_per_mol_of_atoms": 1.93, "density_g_per_cm3": 7.5, "volume_Å3_per_atom": 13.73, "magnetic_order": "ferromagnetic", "kind_of_order_is_decided_in_this_method": true, "net_moment_μB_per_formula_unit": 3.77, "dimensions_of_bonding": 3, "is_polar": false, "nearest_neighbours_Å": {"Co–Co": 2.44, "Sc–Co": 2.86, "Zr–Co": 2.86}, "neighbours": {"Sc": "12 Co at 2.86 Å and 4 Zr at 2.99 Å", "Zr": "12 Co at 2.86 Å and 4 Sc at 2.99 Å", "Co": "6 Co at 2.44 Å, 3 Sc at 2.86 Å and 3 Zr at 2.86 Å [icosahedron]"}, "lowest_mixture_of_other_formulas": [{"formula": "ScCo2", "space_group": "Fd-3m", "share_of_atoms": 0.362, "formation_energy_eV_per_atom": -0.275, "structure_is_from": "the Materials Project"}, {"formula": "Zr6Co23", "space_group": "Fm-3m", "share_of_atoms": 0.362, "formation_energy_eV_per_atom": -0.195, "structure_is_from": "the Materials Project"}, {"formula": "ScZr2Co3", "space_group": "P-3m1", "share_of_atoms": 0.275, "formation_energy_eV_per_atom": -0.339, "structure_is_from": "Alexandria"}], "energy_above_that_mixture_meV_per_atom": 14}, "structure": {"cell": {"a": 6.907}, "sites": [["Sc", "4a", 0, 0, 0], ["Zr", "4c", 0.25, 0.25, 0.25], ["Co", "16e", 0.6251, 0.6251, 0.6251]], "relaxed_in": "r²SCAN", "before_relaxation": {"source": "a calculated one from the Alexandria database", "space_group": "F-43m", "cell": {"a": 6.901}, "sites": [["Sc", "4a", 0, 0, 0], ["Zr", "4c", 0.25, 0.25, 0.25], ["Co", "16e", 0.6254, 0.6254, 0.6254]]}}, "notes_on_the_results": {"notes": ["The relaxed crystal is itself among the listed phases, one built by analogy with a form of ScZrFe₄."]}, "run_times": {"relaxation_and_ground_state": ["The learned potential PET-OMat, first guess at the structure, which DFT may not use (6 atoms): 9 s on 4 vCPUs (Intel Xeon).", "r²SCAN single point, 2 runs (6 atoms, spin-polarised): 9 s (5×5×5 k-mesh) and 22 s (8×8×8 k-mesh, light settings) on 4 vCPUs (AMD EPYC).", "r²SCAN relaxation (6 atoms, 8×8×8 k-mesh, spin-polarised, 6 steps): 21 s on 4 vCPUs (AMD EPYC).", "r²SCAN relaxation, 4 runs (spin-polarised): from 11 s (6 atoms, 8×8×8 k-mesh, 2 steps) to 24 s (12 atoms, 256 k-points, 7 steps) on 16 vCPUs (AMD EPYC), summing to 75 s.", "r²SCAN single point, 10 runs: from 7 s (6 atoms, 8×8×8 k-mesh, light settings) to 50 s (12 atoms, 256 k-points, spin-polarised, light settings) on 4 vCPUs (AMD EPYC), summing to 4.2 min.", "r²SCAN single point (12 atoms, 578 k-points, spin-polarised): 25 s on 16 vCPUs (AMD EPYC).", "r²SCAN single point with band energies (6 atoms, 10×10×10 k-mesh, bands at 108 k-points, spin-polarised): 29 s on 4 vCPUs (AMD EPYC).", "Together these used 49 vCPU-minutes."]}}